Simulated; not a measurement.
{"formula": "La2InGa2", "space_group": "Cmmm", "property": "relaxed structure and formation energy", "method": {"name": "r²SCAN", "program": "dft", "known_error": "On alloys and other crystals with few anions or none in our tests, it missed measured formation enthalpies by 0.05 eV per atom and volumes by 1.5% on average. Its competing phases and elements may have used any of our builds. Put on one zero, their energies agreed within 0.13 meV per atom in nine of ten, but about one magnetic run in fifty ended in another state."}, "notes": ["A learned potential took the relaxation's first steps, and DFT finished it. No distortion of lower symmetry was looked for, except any that an order of spins or orbitals brings, so the crystal may be unstable against one.", "The hull is built from a list of measured and predicted phases of these elements, in the same method. Most of those were relaxed by a learned potential and then loosely by DFT, which in a few left the potential's cell as it was.", "The states at the Fermi level are averaged over about 0.1 eV.", "The formation energy is relative to double hcp La, tetragonal In and α-Ga.", "Our list of phases has no other structure of this formula, so none was compared."], "structure": {"cell": {"a": 4.213, "b": 13.971, "c": 4.507}, "sites": [["La", "4i", 0, 0.1293, 0], ["In", "2c", 0.5, 0, 0.5], ["Ga", "4j", 0, 0.2985, 0.5]], "relaxed_in": "r²SCAN", "before_relaxation": {"source": "a calculated one from the Alexandria database", "space_group": "Cmmm", "cell": {"a": 4.247, "b": 14.085, "c": 4.46}, "sites": [["La", "4i", 0, 0.1294, 0], ["In", "2c", 0.5, 0, 0.5], ["Ga", "4j", 0, 0.2989, 0.5]]}}, "values": {"formation_energy_eV_per_atom": -0.732, "energy_above_hull_meV_per_atom": 23, "cohesive_energy_eV_per_atom": 3.92, "band_gap_eV": 0.0, "states_at_fermi_level_per_eV_per_atom": 0.52, "unenhanced_sommerfeld_coefficient_mJ_per_K2_per_mol_of_atoms": 1.23, "density_g_per_cm3": 6.66, "volume_Å3_per_atom": 26.53, "magnetic_order": "none", "dimensions_of_bonding": 3, "is_polar": false, "nearest_neighbours_Å": {"Ga–Ga": 2.5, "In–Ga": 2.82, "La–Ga": 3.25}, "neighbours": {"La": "6 Ga (4 at 3.25 and 2 at 3.27 Å), 4 In at 3.57 Å and 3 La (1 at 3.61 and 2 at 3.98 Å)", "In": "2 Ga at 2.82 Å (180° apart) and 8 La at 3.57 Å", "Ga": "2 Ga at 2.50 Å (115° apart), 1 In at 2.82 Å and 6 La (4 at 3.25 and 2 at 3.27 Å)"}, "lowest_mixture_of_other_formulas": [{"formula": "LaGa2", "space_group": "P6/mmm", "share_of_atoms": 0.6, "formation_energy_eV_per_atom": -0.819, "structure_is_from": "the Materials Project"}, {"formula": "LaIn", "space_group": "I4/mmm", "share_of_atoms": 0.4, "formation_energy_eV_per_atom": -0.66, "structure_is_from": "our own calculations"}], "energy_above_that_mixture_meV_per_atom": 23}, "notes_on_the_results": {"notes": ["The relaxed crystal is itself among the listed phases, one from Alexandria.", "No lower state came from starting with parallel or opposed spins."]}, "run_times": {"relaxation_and_ground_state": ["The learned potential PET-MAD, first guess at the structure, which DFT may not use (5 atoms): 11 s on 4 vCPUs (AMD EPYC).", "r²SCAN single point, 11 runs: from 7 s (5 atoms, 240 k-points, light settings) to 19 s (10 atoms, 120 k-points, spin-polarised, light settings) on 4 vCPUs (AMD EPYC), summing to 2.3 min.", "r²SCAN single point (10 atoms, 144 k-points, spin-polarised, light settings): 9 s on 16 vCPUs (AMD EPYC).", "r²SCAN relaxation (5 atoms, 288 k-points, 6 steps): 16 s on 4 vCPUs (AMD EPYC).", "r²SCAN relaxation (5 atoms, 672 k-points, 4 steps): 12 s on 16 vCPUs (AMD EPYC).", "r²SCAN single point with band energies (5 atoms, 400 k-points, bands at 301 k-points): 9 s on 16 vCPUs (AMD EPYC).", "Together these used 19 vCPU-minutes."]}}